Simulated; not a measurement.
{"series": "Capture at the levels of Ge_C–v_C in diamond", "what_changes": "the charge", "about": "These values are gathered from the members' own records, and the series may have further members that aren't given here. A pair of members is compared in the methods that have both. The methods disagree on it if two put it in opposite orders, each by more than any stated margin, and it's otherwise too close to tell if one is within that margin. Signs are counted likewise. A percentage is null where the mean size is within the margin. Agreement between methods doesn't show that they're right.", "quantities": [{"quantity": "the level above the valence band, in eV", "methods_and_checks": ["DFT, in supercells of 120 to 224 sites, with the screened hybrid HSE06, r²SCAN with 1/ε∞ of exact exchange (DD-r²SCAN), the middle-range hybrid HISS and plain r²SCAN. Each has its own band edges and its own curves, along the line between the two charges' minima. A small v is a vacancy. HSE06's levels passed their lab check, missing 55 measured ones, mostly in Si, Ge and GaN, by 0.13 eV on average (10% of the gap), while HISS's and r²SCAN's failed it. HSE06's differences within a host missed by 0.14 eV, nearly their own mean size, its only three in oxides were about 0.4 eV too shallow, and no gate oxide or silicon nitride was checked."], "members": [{"member": "(+1/0)", "HSE06": 0.38, "DD-r²SCAN": 0.44, "HISS": 0.38, "r²SCAN": 0.2}, {"member": "(0/-1)", "HSE06": 1.93, "DD-r²SCAN": 2.05, "HISS": 2.23, "r²SCAN": 1.52}, {"member": "(-1/-2)", "HSE06": 2.76, "DD-r²SCAN": 2.87, "HISS": 2.99, "r²SCAN": 2.38}], "agreement": {"margin": 0.03, "all methods": {"on_each_member's_sign": {"agree": 3, "disagree": 0}, "on_each_pair's_order": {"agree": 3, "disagree": 0}}, "DD-r²SCAN against HSE06": {"on_each_member's_sign": {"agree": 3, "disagree": 0}, "on_each_pair's_order": {"agree": 3, "disagree": 0}, "mean_difference": 0.0967, "mean_absolute_difference_as_percent_of_the_mean_size": 5.7, "mean_absolute_difference_in_changes_between_members_as_percent_of_their_mean_size": 2.5}, "HISS against HSE06": {"on_each_member's_sign": {"agree": 3, "disagree": 0}, "on_each_pair's_order": {"agree": 3, "disagree": 0}, "mean_difference": 0.177, "mean_absolute_difference_as_percent_of_the_mean_size": 10.5, "mean_absolute_difference_in_changes_between_members_as_percent_of_their_mean_size": 12.6}, "r²SCAN against HSE06": {"on_each_member's_sign": {"agree": 3, "disagree": 0}, "on_each_pair's_order": {"agree": 3, "disagree": 0}, "mean_difference": -0.323, "mean_absolute_difference_as_percent_of_the_mean_size": 19.1, "mean_absolute_difference_in_changes_between_members_as_percent_of_their_mean_size": 9.7}}}, {"quantity": "the mean of the two charges' relaxation energies, in eV", "methods_and_checks": ["DFT, in supercells of 120 to 224 sites, with the screened hybrid HSE06, r²SCAN with 1/ε∞ of exact exchange (DD-r²SCAN), the middle-range hybrid HISS and plain r²SCAN. Each has its own band edges and its own curves, along the line between the two charges' minima. A small v is a vacancy. These missed their lab check: 20 in HSE06, mostly in GaN, were too large by 0.17 eV on average (53% of their mean), as an offset and not a factor, though changes within a host were good to 28%."], "members": [{"member": "(+1/0)", "HSE06": 0.07, "DD-r²SCAN": 0.06, "HISS": 0.08, "r²SCAN": 0.03}, {"member": "(0/-1)", "HSE06": 0.06, "DD-r²SCAN": 0.06, "HISS": 0.15, "r²SCAN": 0.04}, {"member": "(-1/-2)", "HSE06": 0.05, "DD-r²SCAN": 0.06, "HISS": 0.08, "r²SCAN": 0.03}], "agreement": {"margin": 0.03, "all methods": {"on_each_member's_sign": {"agree": 1, "disagree": 0, "too_close_to_tell": 2}, "on_each_pair's_order": {"agree": 0, "disagree": 0, "too_close_to_tell": 3}}, "DD-r²SCAN against HSE06": {"on_each_member's_sign": {"agree": 3, "disagree": 0}, "on_each_pair's_order": {"agree": 0, "disagree": 0, "too_close_to_tell": 3}, "mean_difference": 0.0, "mean_absolute_difference_as_percent_of_the_mean_size": 11.1, "mean_absolute_difference_in_changes_between_members_as_percent_of_their_mean_size": null}, "HISS against HSE06": {"on_each_member's_sign": {"agree": 3, "disagree": 0}, "on_each_pair's_order": {"agree": 0, "disagree": 0, "too_close_to_tell": 3}, "mean_difference": 0.0433, "mean_absolute_difference_as_percent_of_the_mean_size": 72.2, "mean_absolute_difference_in_changes_between_members_as_percent_of_their_mean_size": null}, "r²SCAN against HSE06": {"on_each_member's_sign": {"agree": 1, "disagree": 0, "too_close_to_tell": 2}, "on_each_pair's_order": {"agree": 0, "disagree": 0, "too_close_to_tell": 3}, "mean_difference": -0.0267, "mean_absolute_difference_as_percent_of_the_mean_size": 44.4, "mean_absolute_difference_in_changes_between_members_as_percent_of_their_mean_size": null}}}]}